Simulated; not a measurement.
{"formula": "ZnCo2O4", "space_group": "Fd-3m", "property": "the electronic and static permittivities, Born charges and optical vibrations at Γ", "method": {"name": "the dielectric response, starting from the crystal as relaxed in r²SCAN+U (U = 2.3 eV on Co)", "program": "our DFT code", "run_in": "r²SCAN+U", "as_run": ["Our DFT code calculated the response to a field and the vibrations at Γ by perturbation theory in r²SCAN+U, for the relaxed crystal."], "by_quantity": ["birefringence: r²SCAN+U, of the electrons alone, at long wavelengths; in size", "refractive index: r²SCAN+U, of the electrons alone, at long wavelengths"], "in_general": "Perturbation theory gives the electronic permittivity and, except in most magnets, the Born charges. Where it can't take the ground state's functional, another stands in. Harmonic vibrations give the ions' part. Against measurements, r²SCAN's electronic permittivity was typically 5% off (HSE06's 2%), at worst 31% high or 66% low, and the top frequency 3%. Across 120 crystals, r²SCAN's static permittivity was typically 4% off below 20, and 21% above. Our DFT code gives the electrons' response and force constants. A repeat uses VASP. Our own scripts take slopes where runs give only forces or Berry phases, impose symmetry and sum rules, find the modes, and apply Gonze and Lee's formulas."}, "structure": {"origin_choice": 2, "cell": {"a": 8.068}, "sites": [["Zn", "8a", 0.125, 0.125, 0.125], ["Co", "16d", 0.5, 0.5, 0.5], ["O", "32e", 0.2638, 0.2638, 0.2638]], "relaxed_in": "r²SCAN+U (U = 2.3 eV on Co)", "starting_structure": "a calculated one from the Materials Project"}, "values": {"electronic_permittivity": 5.91, "static_permittivity": 8.9, "refractive_index": 2.431, "birefringence": 0, "lowest_optical_vibration_at_Γ_in_cm⁻¹": 186, "highest_vibration_at_Γ_without_the_longitudinal_shift_in_cm⁻¹": 730, "highest_vibration_at_Γ_with_the_longitudinal_shift_in_cm⁻¹": 730}, "notes_on_the_results": {"notes": ["Our DFT code calculated the response to a field and the vibrations at Γ by perturbation theory in r²SCAN+U, for the relaxed crystal.", "Electronic permittivity ε∞, with the ions held: 5.91. Well below the gap and above the vibrations, the mean gives a refractive index of 2.431.", "Born charges in e, as means over directions: Zn +2.25, Co +2.36 (principal values +1.68, +1.68 and +3.71), O −1.74.", "Static permittivity, with the ions free and the cell held: 8.94. Of the 3.03 that the ions add to the mean, 1.61 comes from the vibration at 581 cm⁻¹ (kinetic energy 71% O and 29% Co), 0.81 from that at 203 cm⁻¹ (64% Zn, 26% Co and 11% O) and 0.39 from that at 678 cm⁻¹ (83% O and 16% Co). The polar vibrations' mean frequency, weighted by what each adds and taken over inverse squares, is 338 cm⁻¹.", "Optical vibrations at Γ, without the longitudinal shift, in cm⁻¹: 186 (×3), 203* (×3), 247 (×3), 374 (×2), 396* (×3), 476 (×3), 485, 509 (×2), 539 (×2), 540 (×3), 541 (×3), 581* (×3), 642 (×3), 678* (×3), 706, 730. Those marked * are infrared-active. The lowest one's kinetic energy is 95% Zn, and the highest one's 100% O. With the field that a long polar wave brings, the polar vibrations reach 724 cm⁻¹ at most, so the highest frequency is still the 730 of one that isn't polar."]}, "run_times": {"this_calculation": ["Our DFT code, r²SCAN+U DFPT Γ-point phonons, permittivity and Born charges with their ground state (14 atoms, 5×5×5 k-mesh, 6×6×6 k-mesh for the field's response in a reduced basis): 1.9 min on 16 vCPUs (AMD EPYC)."]}}